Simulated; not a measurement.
{"formula": "BaGa2Te2Se2", "space_group": "Cccm", "property": "refractive index and optical absorption", "method": {"name": "r²SCAN+rVV10 by independent particles, moved to HSE06's gap, without excitons, local fields, phonons or spin–orbit coupling", "program": "dft", "known_error": "In our tests on 54 crystals with direct gaps over 1.2 eV, it missed the refractive index measured below the gap by 3% on average, while Abbe numbers were about a quarter too high, and absorption near the edge was often only half the measured."}, "notes": ["If p, d or f levels of Te form a band edge, spin–orbit coupling mixes them, which can brighten a weak or forbidden transition, though not one that parity forbids, and can shrink the spread between polarisations.", "The onsets share the error of HSE06's gap. In our tests on 150 semiconductors to which it gave 1 to 4 eV, HSE06 missed the measured gap by 0.3 eV on average, and was up to about 1 eV too narrow in ionic ones.", "Coordinates of k are in the reciprocal axes of the conventional cell.", "The remaining notes are on the crystal's structure and ground state.", "The gap in r²SCAN+rVV10 is typically 20 to 30% too narrow, by our tests.", "With spin–orbit coupling a gap in r²SCAN+rVV10 is usually too narrow, so it needn't be nearer the real one than the gap without."], "caution": "Some of these results are doubtful; see the notes after them.", "structure": {"cell": {"a": 6.545, "b": 11.786, "c": 11.665}, "sites": [["Ba", "4a", 0, 0, 0.25], ["Ga", "8l", 0.0122, 0.2593, 0], ["Te", "8k", 0.25, 0.25, 0.3297], ["Se", "8l", 0.2338, 0.0916, 0]], "relaxed_in": "r²SCAN+rVV10", "starting_structure": "a calculated one, made by putting other elements into a structure from the Materials Project or the Crystallography Open Database and relaxing it with the learned potential PET-OMat"}, "values": {"refractive_index_at_long_wavelengths": 2.55, "electronic_permittivity": 6.52, "refractive_index_at_589_nm": 2.8, "refractive_index_at_589_nm_by_polarisation": {"along a": 2.95, "along b": 2.51, "along c": 2.92}, "birefringence_at_long_wavelengths": 0.321, "birefringence_at_589_nm": 0.44, "abbe_number": null, "onset_of_direct_absorption_at_1_per_μm_eV": 2.73, "onset_above_band_gap_eV": 0.9, "onset_of_direct_absorption_at_10_per_μm_eV": 2.82, "direct_absorption_at_589_nm_per_μm": 0.014, "efficiency_of_an_ideal_solar_cell_0.5_μm_thick_by_direct_absorption_percent": 5.9}, "ground_state": {"method": "r²SCAN+rVV10", "program": "dft", "energy_above_hull_meV_per_atom": 19, "magnetic_order": "none"}, "notes_on_the_results": {"notes": ["Every transition is moved up by 0.51 eV, which makes the least direct gap 1.92 eV, as in HSE06. The band gap in HSE06 is 1.84 eV, and without phonons nothing is absorbed between the two.", "The transition across r²SCAN+rVV10's least direct gap, at the zone-boundary point k = (0, 1, 0), is forbidden or nearly so: its Kane energy 2|p|²/m is under 0.01 eV. The first transition at that point whose mean Kane energy is 1 eV or more lies 1.34 eV higher.", "Direct absorption that is under 1 per μm, but can still matter in a thick piece, begins at the least direct gap of 1.92 eV.", "Some polarisation reaches 1 per μm at 2.69 eV, and at 3.05 eV all of them do, a spread of 0.36 eV. By axis, it is first reached at 2.91 eV along a, 3.05 eV along b and 2.69 eV along c.", "Up to 9 eV, the mean ε₂, smoothed by 0.1 eV, has peaks of 7.5 at 4.0 eV and 11 at 6.1 eV.", "Light of 589 nm lies above the direct gap, so the index there is the real part of a complex one, which we haven't tested and which can change fast with the wavelength. The mean index rises by 0.2846 from 656 to 486 nm, for an Abbe number of 6.3, which doesn't count, since the crystal absorbs at or near those wavelengths.", "Sunlight (AM1.5G) offers 18.7 mA/cm² above the band gap of 1.84 eV, of which a film 500 nm thick on a mirror, with no reflection at its front, absorbs 4.3 by direct transitions. With only the radiative loss of a perfect absorber with that gap, a film's efficiency would be 5.9%.", "Spin–orbit coupling, which is left out, narrows the least direct gap by 0.06 eV, and may move the onsets by as much."]}, "run_times": {"this_property": ["HSE06 single point with band energies (14 atoms, 32 k-points, bands at 2 k-points): 26 s on 16 vCPUs (AMD EPYC).", "r²SCAN+rVV10 single point with independent-particle optics (14 atoms, 48 k-points, 24-point k-mesh for the optics, 188 bands, k·p interpolation between the k-points): 2.2 min on 4 vCPUs (AMD EPYC).", "r²SCAN+rVV10 single point with independent-particle optics (14 atoms, 48 k-points, 1 k-point for the optics, 33 empty bands): 50 s on 4 vCPUs (AMD EPYC).", "Together these used 19 vCPU-minutes."]}}